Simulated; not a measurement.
{"formula": "Tl6SeI4", "space_group": "P4/mnc", "property": "an insulator's quasiparticle gap, as photoemission measures it", "method": {"name": "G₀W₀, starting from the crystal as relaxed in r²SCAN+rVV10", "program": "dft", "settings": {"start": "PBE"}, "as_run": ["G₀W₀ from PBE, by the DFT code, on the structure that r²SCAN+rVV10 relaxed in the DFT code, with the screening's full dependence on frequency and without spin–orbit coupling or phonons."], "by_quantity": ["band gap, least direct gap: G₀W₀ from PBE"], "in_general": "One step of many-body perturbation theory corrects a starting functional's band edges for screened exchange and correlation. Excitons, phonons and spin–orbit coupling, which usually lower absorption edges, are left out. Started from r²SCAN it averaged 0.1 eV above 24 simple solids' measured gaps, and started from HSE06 0.3, scattering by 0.2. From r²SCAN, shallow filled d levels left gaps too narrow, by 1.4 eV in CuCl and 0.5 in ZnO, probably partly because our basis is incomplete. The DFT code calculates the quasiparticle levels. Our own scripts extrapolate them in plane waves and k-points, interpolate the corrections onto the crystal's denser bands, and for heavy atoms may estimate spin–orbit coupling from its effect in r²SCAN.", "caveats": ["One step of GW depends on its start. From PBE it usually leaves gaps too narrow, most with shallow filled d levels, or where it more than doubles PBE's gap."]}, "notes": ["G₀W₀ from PBE, by the DFT code, on the structure that r²SCAN+rVV10 relaxed in the DFT code, with the screening's full dependence on frequency and without spin–orbit coupling or phonons."], "values": {"band_gap_by_G₀W₀_from_PBE_in_eV": 2.29, "least_direct_gap_by_G₀W₀_from_PBE_in_eV": 2.29, "excess_of_the_least_direct_gap_over_the_band_gap_by_G₀W₀_from_PBE_in_eV": 0}, "structure": {"cell": {"a": 9.126, "c": 9.696}, "sites": [["Tl", "4e", 0, 0, 0.3064], ["Tl", "8h", 0.1106, 0.3181, 0], ["Se", "2a", 0, 0, 0], ["I", "8g", 0.1632, 0.6632, 0.25]], "relaxed_in": "r²SCAN+rVV10", "starting_structure": "a measured one from the Crystallography Open Database"}, "notes_on_the_results": {"notes": ["Band gap by G₀W₀: 2.29 eV, direct, at Γ.", "In PBE, G₀W₀'s two edge states lie 1.40 eV apart. With bare exact exchange in place of PBE's exchange and correlation they would lie 6.3 eV apart, so screening takes back 4.0 eV. The quasiparticles' weights Z are 0.76 at the top and 0.79 at the bottom.", "Convergence: 8 k-points, with the screening and the empty bands cut off at 100 eV, give an unconverged 2.03 eV. Extrapolating the mesh, from 4 and 8 points, changes that by +0.03 eV. Extrapolating the basis, by runs with harder PAW files and cutoffs of up to 260 eV on a coarser mesh, and by a remainder that is fitted to higher cutoffs in small cells, changes it by +0.22 eV. The numerical error is about ±0.07 eV, mostly from the basis.", "Spin–orbit coupling narrows r²SCAN's gap by 0.25 eV."], "on_the_method": {"caveats": ["The numerical error is about ±0.07 eV, mostly from the basis."], "uncertainty_of_the_calculation": {"band gap": "0.07 eV"}}}, "run_times": {"this_calculation": ["G₀W₀@PBE quasiparticle energies with their ground state, 4 runs (22 atoms): from 6.0 min (1 k-point, 2,183 bands, 105 eV screening cutoff) to 31 min (8 k-points, 1,996 bands, 100 eV screening cutoff) on 16 vCPUs, summing to 78 min.", "G₀W₀@PBE quasiparticle energies with their ground state (22 atoms, 1 k-point, 1,996 bands, 100 eV screening cutoff): 4.1 min on 4 vCPUs (AMD EPYC).", "G₀W₀@PBE quasiparticle energies with their ground state (22 atoms, 1 k-point, 7,898 bands, 260 eV screening cutoff): 23 min on 60 vCPUs (AMD EPYC).", "r²SCAN+rVV10 single point with band energies (22 atoms, 3×3×3 k-mesh, bands at 1 k-point): 21 s on 4 vCPUs (AMD EPYC).", "r²SCAN single point, 2 runs (22 atoms): 13 s (3×3×3 k-mesh) and 25 s (54 k-points) on 4 vCPUs (AMD EPYC).", "r²SCAN single point with band energies (22 atoms, 3×3×3 k-mesh, bands at 52 k-points): 26 s on 16 vCPUs (AMD EPYC).", "r²SCAN single point with band energies (22 atoms, 3×3×3 k-mesh, bands at 5 k-points): 17 s on 4 vCPUs (AMD EPYC).", "r²SCAN+SOC single point with band energies (22 atoms, 3×3×3 k-mesh, with a search for the band edges over many further k-points): 34 s on 16 vCPUs (AMD EPYC).", "Together these used 45 vCPU-hours."]}}